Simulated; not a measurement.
{"formula": "La2Zn2O5", "space_group": "Pnma", "property": "point defect", "of": {"defect": "interstitial H"}, "method": {"name": "r²SCAN supercell at one k-point, searched from several starting structures in PBEsol, corrected for its size, and set against HSE06's band edges", "program": "VASP 6.6.1, with our DFT code for the band edges and the permittivity, and pydefect 0.10.1 for the correction", "known_error": "Hydrogen's levels were 0.07 eV from measured ones on average in eight semiconductors, though in wide gaps it came out deep where a shallow state is also seen; formation energies were 0.5 eV off for Schottky and Frenkel pairs, nearly all in halides, and a like calculation of neutral oxygen vacancies was 0.8 eV off."}, "notes": ["Charges from +1 to −1 were calculated, in a supercell of 144 atoms whose images lie 11.4 Å apart. There, at one mean-value k-point, away from Γ, VASP relaxed twelve defect structures with PBEsol, and then, with r²SCAN, the best at each charge that the defect held. A relaxation stops, often at its first step in the second functional, once it is predicted to gain under 4 meV more in the first or 8 meV in the second, and that gain is counted. One that runs out of steps may have up to 50 meV left. The size correction (after Kumagai and Oba) uses a static permittivity of 23 to 27 by axis.", "Only its likeliest places were calculated, so a lower one may have been missed. Only the nearest neighbours are listed, so longer bonds may be left out. HSE06 often makes so wide a gap too narrow, by a few tenths of an eV or, in the widest, by over 2 eV, so levels may lie further from one edge or both than is given, and one just inside the true gap may be missed. The edges' error also passes into the formation energies of charged states, and of those with a shallow or localised carrier.", "The remaining notes are on the crystal's structure and ground state.", "The gap of an oxide of Zn, Cd, In or tetravalent Sn in r²SCAN is often half the real one."], "values": {"host_band_gap_eV": 3.4, "stable_charges": [1, -1], "transition_levels": [{"charges": "+1/-1", "above_valence_band_eV": 1.86, "below_conduction_band_eV": 1.53}], "formation_energy_with_fermi_level_at_valence_band_top_eV": {"+1": -0.5, "-1": 3.22}, "formation_energy_with_fermi_level_in_mid_gap_eV": 1.2, "growth_for_these_energies": {"favours_the_defect": "most", "chemical_potentials_from_elements_at_0_K_eV": {"H": -0.71}, "in_equilibrium_with": ["H₂ gas at 1000 K and 1 bar"]}}, "structure": {"cell": {"a": 5.545, "b": 15.868, "c": 5.682}, "sites": [["La", "8d", 0.0288, 0.1133, 0.4882], ["Zn", "4a", 0, 0, 0], ["Zn", "4c", 0.0439, 0.25, 0.9487], ["O", "4c", 0.399, 0.25, 0.8775], ["O", "8d", 0.0353, 0.6415, 0.9189], ["O", "8d", 0.2143, 0.5174, 0.2878]], "relaxed_in": "r²SCAN", "starting_structure": "a calculated one from the Alexandria database"}, "ground_state": {"method": "r²SCAN", "program": "our DFT code", "energy_above_hull_meV_per_atom": 52, "magnetic_order": "none"}, "notes_on_the_results": {"notes": ["Aligned by the mean electrostatic potential, HSE06's valence-band top lies 0.85 eV below r²SCAN's, and its conduction-band bottom 0.28 eV above r²SCAN's, whose gap is 2.26 eV with the supercell's settings. Unless it is said below, a deep level stays put while those edges move, so its depth changes by that edge's shift.", "The level (+1/−1) takes more than one electron at once (negative U), and there the charge 0 lies 1.52 eV higher by a hydrogen-like estimate.", "At a charge of +1, it has 1 O at 0.98 Å. At a charge of −1, it has 2 Zn at 1.85 to 2.28 Å and 2 La at 2.44 Å.", "H₂ is taken as no richer than at 1000 K and 1 bar, and all else is at 0 K. Steam and hydrogen's other gaseous compounds are counted only as solids at 0 K, so in a crystal that hydrogen reduces easily the true formation energy is higher. With the Fermi level less than 0.50 eV above the valence-band top, or less than 0.17 eV below the conduction-band bottom, its energy is below zero, so it would form until it had pushed the Fermi level back."]}, "run_times": {"this_property": ["Our DFT code, r²SCAN single point (36 atoms, 18 k-points): 64 s on 4 vCPUs (AMD EPYC 7R43).", "Our DFT code, HSE06 single point (36 atoms, 18 k-points): 6.5 min on 16 vCPUs (AMD EPYC).", "Our DFT code, r²SCAN single point with band energies (36 atoms, 36 k-points, bands at 4 k-points): 33 s on 4 vCPUs (Intel Xeon 6975P-C).", "Our DFT code, r²SCAN DFPT Γ-point phonons, permittivity and Born charges with their ground state (36 atoms, 32 k-points, further k-points of its own for the field's response): 10 s on one H100 GPU.", "pydefect, finite-size charge corrections, 13 runs: 2 to 5 s each on 4 vCPUs, summing to 43 s.", "Its runs, timed or not, include those on the perfect crystal, and any on an element, but not those behind its hull of competing phases."]}}